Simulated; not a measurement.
{"formula": "InNbO4", "space_group": "P2/c", "property": "point defect", "of": {"defect": "O vacancy", "site": ["O", "4g", 0.2403, 0.1188, 0.5985]}, "method": {"name": "HSE06 supercell at one k-point, with the atoms relaxed from where r²SCAN left them after a search in PBEsol, and corrected for its size, with r²SCAN's changes of energy in a larger supercell of 240 atoms", "program": "VASP 6.6.1, with our DFT code for the band gap and the permittivities, and pydefect 0.10.1 for the correction", "known_error": "Seven anion vacancies' levels were 0.5 eV from measured ones on average; those tests had no larger supercell and no relaxation in the hybrid."}, "notes": ["An element's sites are numbered in the order in which the structure lists them.", "In such a compound of Nb, HSE06's gap may be too wide as well as too narrow, and the levels' depths err with it.", "The remaining notes are on the crystal's structure and ground state.", "In a wide-gap oxide of Ti, V, Nb, Ta, Mo or W, the gap in r²SCAN is typically 0 to 15% below the measured edge of absorption, by our tests."], "structure": {"cell": {"a": 4.858, "b": 5.798, "c": 5.153, "beta": 91.02}, "sites": [["In", "2e", 0, 0.1811, 0.25], ["Nb", "2f", 0.5, 0.6782, 0.25], ["O", "4g", 0.2403, 0.1188, 0.5985], ["O", "4g", 0.2851, 0.3974, 0.0615]], "relaxed_in": "r²SCAN", "starting_structure": "a measured one from the Crystallography Open Database"}, "values": {"host_band_gap_eV": 4.87, "stable_charges": [2, 0, -1], "further_charges_may_be_stable": true, "transition_levels": [{"charges": "+2/0", "above_valence_band_eV": 3.36, "below_conduction_band_eV": 1.51}, {"charges": "0/-1", "above_valence_band_eV": 3.98, "below_conduction_band_eV": 0.89}]}, "ground_state": {"method": "r²SCAN", "program": "our DFT code", "energy_above_hull_meV_per_atom": 0, "magnetic_order": "none"}, "notes_on_the_results": {"notes": ["Charges from +2 to −2 were calculated, in a supercell of 96 atoms whose images lie 11.3 Å apart. There, at one mean-value k-point, away from Γ, VASP relaxed 29 defect structures with PBEsol, and then, with r²SCAN, the best at each charge that the defect held. A relaxation stops, often at its first step in the second functional, once it is predicted to gain under 4 meV more in the first or 8 meV in the second, and that gain is counted. One that runs out of steps may have up to 50 meV left. The size correction (after Kumagai and Oba) uses a static permittivity of 16 to 26 by axis. Each of two sites of O had its own search through the charges. The numbers here are for the site O1, on which the defect costs least in r²SCAN, to within 0.1 eV, in mid-gap.", "VASP then relaxed the perfect cell and five of the defect's structures in HSE06, on the same lattice. The perfect cell's atoms moved by up to 0.02 Å, which gained 0.12 eV, and the defect's structures were given the same moves beforehand. The valence-band top is the perfect cell's highest level, moved by r²SCAN's step from its k-point to the true top. The gap of 4.87 eV is HSE06's by our DFT code on r²SCAN's structure, plus the 0.07 eV by which relaxing widened it at the cell's k-point.", "With r²SCAN, VASP also relaxed the states that are stable or nearly so in a larger supercell, of 240 atoms whose images lie 15.5 Å apart, and corrected them likewise. That changed their energies by 0.00 eV at +2, +0.02 eV at +1, +0.01 eV at 0, −0.02 eV at −1 and −0.04 eV at −2. HSE06 wasn't run in that cell, and its energies at those charges are given the same changes.", "As the Fermi level rises through the gap, the defect's charge seems to go from +2 to 0, then −1. (+2/0) lies 3.36 eV above the valence-band top and 1.51 eV below the conduction-band bottom. It takes more than one electron at once (negative U), and there the charge +1 lies 0.14 eV higher. (0/−1) lies 3.98 eV above the valence-band top and 0.89 eV below the conduction-band bottom.", "Counting from the valence-band top, the study from r²SCAN's energies, in HSE06's gap of 4.80 eV on r²SCAN's structure, has (+2/0) at 3.27 eV; (0/−1) at 4.09 eV; (−1/−2) at 4.67 eV.", "At a charge of +2, its nearest Nb (at first 1.87 Å away) moves about 0.5 Å outwards, and its 2 nearest In (at first 2.16 to 2.25 Å away) move about 0.2 Å outwards. At a charge of 0, its nearest Nb (at first 1.87 Å away) moves about 0.2 Å outwards, and its 2 nearest In (at first 2.16 to 2.25 Å away) move by up to 0.5 Å inwards. At a charge of −1, with one unpaired electron and 85% of the atoms' spin on one Nb, its nearest Nb (at first 1.87 Å away) moves about 0.1 Å outwards, and its 2 nearest In (at first 2.16 to 2.25 Å away) move by up to 0.5 Å inwards.", "The defect's own relaxation in HSE06 gained 0.02 eV at +2, 0.02 eV at +1, 0.02 eV at 0, 0.10 eV at −1 and 0.04 eV at −2.", "The following capture's numbers are only for information, and aren't settled, since one of its two states isn't counted as stable. At a charge of 0 the defect can capture a hole from the valence-band top, which frees 3.22 eV. The atoms then move, by 4.7 amu^½ Å in mass-weighted distance, and give 1.20 eV to phonons, so the emission peaks at 2.02 eV. Of that relaxation, 0.31 eV is the correction for the cell's size, mostly for the ions' polarisation beyond it. The motion and its forces are only those within the cell. By the forces that set off that motion, the phonons' mean energy is 49 meV, and so the Huang–Rhys factor is 25. That makes the band 0.57 eV wide at half its height in the cold, and 0.66 eV at 300 K. The two states' parabolas cross 0.85 eV up, which is the classical barrier to capture without light. Any error in HSE06's gap passes into these energies. This capture is at the level (+1/0), 3.22 eV above the valence-band top and 1.66 eV below the conduction-band bottom. That isn't among the levels above, since the state at a charge of +1 misses being stable by 0.14 eV where it comes nearest. In that state, with one unpaired electron and 48% of the atoms' spin on one In and one Nb, its nearest Nb (at first 1.87 Å away) moves about 0.3 Å outwards, and its 2 nearest In (at first 2.16 to 2.25 Å away) move by up to 0.1 Å outwards and 0.1 Å inwards.", "The levels on the other site are only for information, and are from r²SCAN's energies in the first supercell, counted from HSE06's valence-band top. On O2 it costs 0.01 eV more in mid-gap, and has (+2/0) at 3.02 eV; (0/−1) at 4.32 eV; (−1/−2) at 4.53 eV; (−2/−3) at 4.68 eV.", "The study in r²SCAN has these doubts, which the hybrid hasn't tested. A separate search, for the crystal's neutral vacancies, which our DFT code relaxed from a learned potential's guesses, found this defect lower without the larger supercell, with a formation energy at the valence-band top of 1.43 eV at a charge of 0, though perhaps on another site. So a stable charge or a level may be missing or wrong here."]}, "run_times": {"this_property": ["Our DFT code, r²SCAN single point (12 atoms, 72 k-points): 4 s on 4 vCPUs (AMD EPYC 9R45).", "Our DFT code, HSE06 single point with band energies (12 atoms, 36 k-points, bands at 12 k-points): 70 s on 16 vCPUs (AMD EPYC).", "Our DFT code, r²SCAN single point with band energies (12 atoms, 128 k-points, bands at 4 k-points): 10 s on 4 vCPUs (AMD EPYC).", "Our DFT code, r²SCAN DFPT Γ-point phonons, permittivity and Born charges with their ground state (12 atoms, 72 k-points, further k-points of its own for the field's response): 79 s on 4 vCPUs (Intel Xeon Platinum 8375C).", "pydefect, finite-size charge corrections, 44 runs: 2 to 4 s each on 4 vCPUs, summing to 2.1 min.", "Its runs, timed or not, include those on the perfect crystal, and the semilocal search for the defect's structures."]}}